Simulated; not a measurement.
{"material": "amorphous Si₀.₉Mg₀.₁O₁.₉ on GaSb", "family": "amorphous insulators on silicon, germanium and other cubic channels", "design": {"channel": "GaSb", "host": "Si", "guest": "Mg", "share": 0.1, "nitrogen": 0}, "what": "one periodic stack of amorphous Si₀.₉Mg₀.₁O₁.₉ and GaSb(001), with two interfaces", "formula": "Ga48Mg6O126Sb40Si54", "method": "A stack is periodic, with two abrupt interfaces on GaSb(001), and has no native oxide, interlayer, hydrogen or fixed charge. Both of the channel's faces end in Ga. The insulator has just enough extra anions to take the electrons of the faces' cut bonds. The insulator was melted and quenched between the faces by the learned potential PET-MAD, with every mass set to 25 u, under restraints that keep the channel whole, its back bonds free of anions, the anions apart and the film unpolarised. Then r²SCAN relaxed it for up to about eight steps at one k-point, with the channel's inner planes held, and lined up the two sides by the potentials at their atoms. The insulator's edges are medians over 6 cells of the glass alone, which PET-MAD quenched and r²SCAN relaxed. They are from PBE0 with 1/ε∞ of exact exchange, in one snapshot of PET-MAD's zero-point and 300 K vibrations. The channel's edges are HSE06's at r²SCAN's lattice, with the valence edge raised as spin–orbit coupling raises r²SCAN's. The code is our DFT code, but for the channel's lattice and spin–orbit shift and the glass's ε∞, which are VASP's.", "check_against_measurements": {"summary": "This method failed its check, against internal photoemission from one group on 12 channels and photoemission from seven groups on silicon. Between channels, a change in the insulator's conduction edge over the channel's valence edge was 0.68 eV off (root mean square), where 0.5 was allowed and predicting no change gives 0.70. A change of insulator was 0.69 eV off for electrons, against 0.64, and 0.87 for holes, against 0.92. Without silica, both were about twice as far off as predicting no change. Against internal photoemission, the conduction edges of insulators other than silica lay 0.5 eV too low on silicon, on average, and 0.5 eV too high on germanium. Barriers for holes were 0.7 eV too high on average, and Al₂O₃'s and HfO₂'s on silicon 0.9 to 2.3 eV too high. Nine of the alloy channels weren't compared, SiGe among them. The channel's gap, which the barrier for electrons subtracts, is unchecked, as are the density, the permittivity and the bonds.", "properties": {}}, "caveats": ["The potential feels no long-range field, and it sets where the ions near the interface end up, and so the interface's dipole. Melting eight pairs again in r²SCAN moved their mean barriers by up to 0.7 eV, and the standard errors leave that out.", "A stack has a gap if r²SCAN gives it over 0.3 eV at its one k-point. The others are averaged in, and the mean is unsound if they are the majority.", "By our own rule, a cell is partly crystallised if its cations' strongest Bragg peak is over half a perfect crystal's. Glassy ones have 0.15 to 0.4 of it, and some lie between.", "The hybrid's gaps of these glasses can miss those of real films by about 2 eV either way. Silica's is 9.9 eV against a measured 8.9 (Afanas'ev and Stesmans, 2000)."], "this_stack": {"electron_barrier_ev": 3.453, "hole_barrier_ev": 4.897, "r2scan_gap_at_one_k_point_ev": 1.113}, "mean_of_all_stacks": {"electron_barrier_ev": 3.523, "hole_barrier_ev": 4.829, "percent_with_a_gap": 90.0}, "partly_crystallised": false, "strongest_bragg_peak_of_the_cations": 0.188, "mean_atom_of_the_channel_faces": {"bonds_to_insulator_anions": 1.875, "bonds_to_insulator_cations": 0.062, "bonds_along_the_face": 0.0, "share_with_under_four_bonds": 0.188}, "largest_force_left_ev_angstrom": 0.105, "quench_ps": 13.8, "structure_from_learned_potential": {"lattice_angstrom": [[12.272, 0.0, 0.0], [0.0, 12.272, 0.0], [0.0, 0.0, 34.316]], "sites_fractional": [["Ga", 0.9976, 0.9989, 0.4518], ["Ga", 0.2716, 0.3222, 0.4513], ["Ga", 0.9806, 0.4807, 0.4462], ["Ga", 0.245, 0.7266, 0.4415], ["Ga", 0.5308, 0.0397, 0.4328], ["Ga", 0.7886, 0.2894, 0.4502], ["Ga", 0.5256, 0.5258, 0.4491], ["Ga", 0.7197, 0.7116, 0.4542], ["Sb", 0.123, 0.3801, 0.3997], ["Sb", 0.3618, 0.1441, 0.4066], ["Sb", 0.1219, 0.8728, 0.405], ["Sb", 0.3811, 0.6159, 0.3998], ["Sb", 0.6314, 0.3792, 0.4049], ["Sb", 0.8737, 0.1258, 0.4062], ["Sb", 0.635, 0.8716, 0.4048], ["Sb", 0.8672, 0.625, 0.4049], ["Ga", 0.9995, 0.2441, 0.3588], ["Ga", 0.2499, 0.0014, 0.36], ["Ga", 0.9974, 0.7481, 0.3594], ["Ga", 0.2481, 0.5007, 0.3558], ["Ga", 0.5004, 0.2515, 0.3598], ["Ga", 0.7508, 0.0025, 0.359], ["Ga", 0.5026, 0.7544, 0.3587], ["Ga", 0.7498, 0.5014, 0.3578], ["Sb", 0.125, 0.125, 0.3129], ["Sb", 0.375, 0.375, 0.3129], ["Sb", 0.125, 0.625, 0.3129], ["Sb", 0.375, 0.875, 0.3129], ["Sb", 0.625, 0.125, 0.3129], ["Sb", 0.875, 0.375, 0.3129], ["Sb", 0.625, 0.625, 0.3129], ["Sb", 0.875, 0.875, 0.3129], ["Ga", 0.0, 0.0, 0.2682], ["Ga", 0.25, 0.25, 0.2682], ["Ga", 0.0, 0.5, 0.2682], ["Ga", 0.25, 0.75, 0.2682], ["Ga", 0.5, 0.0, 0.2682], ["Ga", 0.75, 0.25, 0.2682], ["Ga", 0.5, 0.5, 0.2682], ["Ga", 0.75, 0.75, 0.2682], ["Sb", 0.125, 0.375, 0.2235], ["Sb", 0.375, 0.125, 0.2235], ["Sb", 0.125, 0.875, 0.2235], ["Sb", 0.375, 0.625, 0.2235], ["Sb", 0.625, 0.375, 0.2235], ["Sb", 0.875, 0.125, 0.2235], ["Sb", 0.625, 0.875, 0.2235], ["Sb", 0.875, 0.625, 0.2235], ["Ga", 0.0, 0.25, 0.1788], ["Ga", 0.25, 0.0, 0.1788], ["Ga", 0.0, 0.75, 0.1788], ["Ga", 0.25, 0.5, 0.1788], ["Ga", 0.5, 0.25, 0.1788], ["Ga", 0.75, 0.0, 0.1788], ["Ga", 0.5, 0.75, 0.1788], ["Ga", 0.75, 0.5, 0.1788], ["Sb", 0.125, 0.125, 0.1341], ["Sb", 0.375, 0.375, 0.1341], ["Sb", 0.125, 0.625, 0.1341], ["Sb", 0.375, 0.875, 0.1341], ["Sb", 0.625, 0.125, 0.1341], ["Sb", 0.875, 0.375, 0.1341], ["Sb", 0.625, 0.625, 0.1341], ["Sb", 0.875, 0.875, 0.1341], ["Ga", 0.0006, 0.0058, 0.089], ["Ga", 0.2441, 0.2543, 0.0899], ["Ga", 0.9893, 0.5106, 0.0941], ["Ga", 0.2505, 0.7507, 0.0914], ["Ga", 0.51, 0.9909, 0.0873], ["Ga", 0.747, 0.2533, 0.0874], ["Ga", 0.5061, 0.4951, 0.0895], ["Ga", 0.7399, 0.7591, 0.0869], ["Sb", 0.1138, 0.3927, 0.0532], ["Sb", 0.3888, 0.1333, 0.049], ["Sb", 0.1418, 0.8876, 0.047], ["Sb", 0.3815, 0.628, 0.0505], ["Sb", 0.6261, 0.3795, 0.0388], ["Sb", 0.8783, 0.133, 0.0429], ["Sb", 0.6283, 0.8718, 0.0325], ["Sb", 0.8715, 0.6293, 0.0471], ["Ga", 0.9814, 0.2914, 0.0038], ["Ga", 0.3069, 0.9784, 0.0044], ["Ga", 0.9986, 0.7702, 0.0117], ["Ga", 0.2404, 0.5195, 0.01], ["Ga", 0.5435, 0.2091, 0.9969], ["Ga", 0.801, 0.9855, 0.9945], ["Ga", 0.4645, 0.74, 0.9925], ["Ga", 0.7619, 0.5038, 0.9966], ["Mg", 0.5979, 0.6462, 0.5249], ["Si", 0.7192, 0.6451, 0.8338], ["O", 0.3687, 0.8568, 0.9796], ["O", 0.9342, 0.8917, 0.8047], ["Si", 0.3688, 0.2808, 0.7551], ["O", 0.6498, 0.7536, 0.8243], ["O", 0.0597, 0.3861, 0.5616], ["O", 0.997, 0.7095, 0.6546], ["Si", 0.3224, 0.8846, 0.928], ["Si", 0.1533, 0.6924, 0.9412], ["O", 0.7807, 0.4622, 0.6234], ["O", 0.026, 0.3669, 0.7315], ["O", 0.0196, 0.2167, 0.6132], ["O", 0.2053, 0.2328, 0.5835], ["O", 0.11, 0.597, 0.5488], ["O", 0.8926, 0.8857, 0.6382], ["O", 0.2175, 0.3086, 0.6614], ["O", 0.0309, 0.7402, 0.9558], ["O", 0.6534, 0.5352, 0.8243], ["Si", 0.4054, 0.8343, 0.5528], ["O", 0.872, 0.0427, 0.688], ["O", 0.8042, 0.0227, 0.7607], ["O", 0.2425, 0.5128, 0.8395], ["Si", 0.0774, 0.2614, 0.5719], ["Mg", 0.8284, 0.6738, 0.5503], ["Mg", 0.8503, 0.3714, 0.5304], ["Si", 0.2684, 0.1249, 0.5676], ["O", 0.173, 0.9871, 0.7429], ["O", 0.0732, 0.1893, 0.7798], ["Si", 0.7176, 0.2523, 0.6739], ["Si", 0.7033, 0.1117, 0.9317], ["O", 0.9146, 0.8015, 0.5587], ["O", 0.1954, 0.6372, 0.6407], ["O", 0.6914, 0.1928, 0.8171], ["Si", 0.6988, 0.266, 0.8549], ["O", 0.0653, 0.4747, 0.9578], ["O", 0.0004, 0.2904, 0.8373], ["Si", 0.8274, 0.9957, 0.6467], ["Si", 0.2485, 0.6163, 0.8686], ["O", 0.4134, 0.3562, 0.6336], ["Si", 0.9422, 0.8385, 0.9386], ["O", 0.2316, 0.7973, 0.7085], ["Si", 0.5192, 0.9715, 0.8953], ["O", 0.0505, 0.8973, 0.6888], ["Si", 0.0288, 0.1675, 0.8247], ["O", 0.6206, 0.011, 0.9208], ["Si", 0.5972, 0.0661, 0.6452], ["Si", 0.3167, 0.5928, 0.6497], ["O", 0.3158, 0.2274, 0.924], ["O", 0.5638, 0.9072, 0.7811], ["Si", 0.21, 0.1055, 0.7269], ["O", 0.612, 0.119, 0.4659], ["O", 0.4802, 0.2415, 0.7724], ["O", 0.7399, 0.7028, 0.5053], ["O", 0.89, 0.3845, 0.4728], ["O", 0.1011, 0.1011, 0.4635], ["O", 0.4094, 0.9985, 0.7408], ["O", 0.408, 0.403, 0.5563], ["O", 0.1449, 0.6334, 0.8987], ["O", 0.2833, 0.0809, 0.6867], ["O", 0.2777, 0.1816, 0.755], ["O", 0.5776, 0.6627, 0.4576], ["O", 0.5508, 0.9261, 0.8538], ["O", 0.5711, 0.4683, 0.6003], ["Si", 0.826, 0.1046, 0.7254], ["O", 0.8508, 0.2761, 0.5743], ["Si", 0.3986, 0.0141, 0.694], ["Si", 0.1506, 0.3716, 0.9531], ["O", 0.3919, 0.8964, 0.6735], ["O", 0.8108, 0.0458, 0.9459], ["O", 0.7189, 0.5982, 0.9577], ["O", 0.9403, 0.9371, 0.4948], ["O", 0.6871, 0.3736, 0.6869], ["O", 0.5142, 0.28, 0.506], ["O", 0.0015, 0.909, 0.9076], ["O", 0.8306, 0.7744, 0.9289], ["Si", 0.0717, 0.6017, 0.65], ["O", 0.4753, 0.6235, 0.9587], ["Si", 0.1146, 0.6447, 0.5044], ["O", 0.7113, 0.1732, 0.7147], ["Si", 0.4377, 0.8935, 0.7682], ["O", 0.9545, 0.4973, 0.8371], ["O", 0.1098, 0.8606, 0.6185], ["O", 0.456, 0.9509, 0.5422], ["O", 0.376, 0.5566, 0.6095], ["O", 0.2213, 0.803, 0.9341], ["Si", 0.3288, 0.3642, 0.6711], ["Si", 0.376, 0.1157, 0.9307], ["Si", 0.5632, 0.4735, 0.8506], ["O", 0.8505, 0.0818, 0.6121], ["O", 0.3741, 0.4111, 0.4747], ["O", 0.1024, 0.9054, 0.5438], ["Si", 0.3348, 0.4253, 0.8243], ["O", 0.3507, 0.615, 0.8979], ["O", 0.874, 0.4058, 0.9761], ["O", 0.4252, 0.7877, 0.7397], ["Si", 0.442, 0.4441, 0.5999], ["O", 0.6966, 0.9824, 0.6538], ["O", 0.1956, 0.3847, 0.909], ["Si", 0.9249, 0.3804, 0.8564], ["Si", 0.3204, 0.3452, 0.9031], ["O", 0.6679, 0.1794, 0.9709], ["O", 0.3524, 0.8894, 0.8045], ["O", 0.3867, 0.6882, 0.6705], ["O", 0.0853, 0.5483, 0.4745], ["O", 0.9022, 0.2036, 0.7373], ["Si", 0.7939, 0.6476, 0.9232], ["O", 0.2737, 0.9149, 0.8792], ["O", 0.5997, 0.1181, 0.5418], ["O", 0.6713, 0.5798, 0.66], ["Si", 0.9456, 0.4589, 0.9393], ["Si", 0.757, 0.4795, 0.6704], ["Si", 0.0219, 0.513, 0.5681], ["Si", 0.133, 0.872, 0.724], ["O", 0.4354, 0.0742, 0.8915], ["O", 0.3107, 0.3768, 0.7817], ["O", 0.7303, 0.265, 0.5011], ["O", 0.023, 0.5304, 0.6149], ["O", 0.859, 0.4918, 0.6999], ["O", 0.1374, 0.8782, 0.8269], ["O", 0.9046, 0.576, 0.9255], ["O", 0.5396, 0.4979, 0.5046], ["Mg", 0.1115, 0.9759, 0.8776], ["O", 0.919, 0.8847, 0.9841], ["O", 0.5938, 0.3484, 0.8602], ["O", 0.0744, 0.8031, 0.7574], ["O", 0.7146, 0.1934, 0.8949], ["Si", 0.3596, 0.7876, 0.6984], ["O", 0.2532, 0.3938, 0.9817], ["Si", 0.9889, 0.8484, 0.5253], ["Si", 0.5011, 0.0615, 0.5644], ["O", 0.0649, 0.5393, 0.6913], ["O", 0.9496, 0.3792, 0.9028], ["Si", 0.9786, 0.4876, 0.7212], ["O", 0.4518, 0.4853, 0.8257], ["O", 0.1019, 0.1677, 0.7076], ["Si", 0.267, 0.8506, 0.8375], ["O", 0.2903, 0.8389, 0.5736], ["O", 0.0306, 0.7451, 0.4982], ["O", 0.7986, 0.3534, 0.8515], ["Si", 0.4493, 0.5536, 0.9202], ["Si", 0.0275, 0.239, 0.7398], ["O", 0.2895, 0.0136, 0.9445], ["O", 0.7495, 0.6437, 0.8794], ["O", 0.9032, 0.5239, 0.5483], ["O", 0.7434, 0.9499, 0.8263], ["O", 0.3977, 0.1401, 0.572], ["O", 0.5055, 0.0742, 0.6787], ["Mg", 0.6211, 0.1968, 0.7695], ["O", 0.0779, 0.2653, 0.964], ["O", 0.5426, 0.0202, 0.606], ["O", 0.2177, 0.0295, 0.5962], ["Mg", 0.1527, 0.1804, 0.6479], ["O", 0.4506, 0.8724, 0.9156], ["O", 0.8241, 0.6456, 0.8056], ["O", 0.6406, 0.1909, 0.6425], ["Si", 0.0114, 0.8376, 0.6487], ["O", 0.4081, 0.4258, 0.9245], ["O", 0.1997, 0.6339, 0.9789], ["O", 0.4705, 0.7318, 0.5432], ["O", 0.2381, 0.0919, 0.5237], ["O", 0.3121, 0.4938, 0.6798], ["Si", 0.0401, 0.8157, 0.8023], ["O", 0.2705, 0.7211, 0.8411], ["O", 0.973, 0.5536, 0.7617], ["O", 0.235, 0.6939, 0.4926], ["Si", 0.6163, 0.1973, 0.5036], ["Si", 0.8507, 0.9942, 0.8045], ["O", 0.0244, 0.6937, 0.8187], ["O", 0.9136, 0.0975, 0.8218], ["Si", 0.9449, 0.5934, 0.8054], ["Si", 0.6318, 0.8827, 0.821], ["O", 0.3408, 0.3301, 0.8572], ["O", 0.1122, 0.1088, 0.8519], ["O", 0.0474, 0.1845, 0.535], ["Si", 0.6753, 0.5436, 0.6121], ["O", 0.1958, 0.2789, 0.4932], ["O", 0.8392, 0.2537, 0.655], ["Si", 0.1751, 0.9074, 0.582], ["O", 0.3867, 0.3172, 0.7101], ["O", 0.5522, 0.5436, 0.8909], ["Si", 0.1416, 0.1626, 0.5012], ["Si", 0.4555, 0.3971, 0.5123], ["O", 0.6914, 0.6287, 0.5776], ["Si", 0.8809, 0.2115, 0.6118], ["O", 0.4565, 0.1227, 0.9666]]}, "structure_after_r2scan": {"lattice_angstrom": [[12.272, 0.0, 0.0], [0.0, 12.272, 0.0], [0.0, 0.0, 34.316]], "sites_fractional": [["Ga", 0.9946, 0.9912, 0.4506], ["Ga", 0.2671, 0.3156, 0.4491], ["Ga", 0.9808, 0.4725, 0.4448], ["Ga", 0.2453, 0.7261, 0.4408], ["Ga", 0.5279, 0.0371, 0.4295], ["Ga", 0.7855, 0.2822, 0.4482], ["Ga", 0.5268, 0.524, 0.446], ["Ga", 0.7242, 0.7085, 0.4518], ["Sb", 0.1211, 0.3758, 0.398], ["Sb", 0.3593, 0.1418, 0.4055], ["Sb", 0.1221, 0.8708, 0.4046], ["Sb", 0.3804, 0.6151, 0.3993], ["Sb", 0.6327, 0.3771, 0.4038], ["Sb", 0.8722, 0.1203, 0.4058], ["Sb", 0.6345, 0.8698, 0.4042], ["Sb", 0.8704, 0.6211, 0.4044], ["Ga", 0.9968, 0.24, 0.3582], ["Ga", 0.2488, 0.0004, 0.3593], ["Ga", 0.9973, 0.7462, 0.3589], ["Ga", 0.2465, 0.4996, 0.3555], ["Ga", 0.5002, 0.251, 0.3593], ["Ga", 0.7495, 0.0015, 0.3581], ["Ga", 0.5019, 0.7535, 0.3581], ["Ga", 0.7504, 0.5011, 0.3572], ["Sb", 0.125, 0.125, 0.3129], ["Sb", 0.375, 0.375, 0.3129], ["Sb", 0.125, 0.625, 0.3129], ["Sb", 0.375, 0.875, 0.3129], ["Sb", 0.625, 0.125, 0.3129], ["Sb", 0.875, 0.375, 0.3129], ["Sb", 0.625, 0.625, 0.3129], ["Sb", 0.875, 0.875, 0.3129], ["Ga", 0.0, 0.0, 0.2682], ["Ga", 0.25, 0.25, 0.2682], ["Ga", 0.0, 0.5, 0.2682], ["Ga", 0.25, 0.75, 0.2682], ["Ga", 0.5, 0.0, 0.2682], ["Ga", 0.75, 0.25, 0.2682], ["Ga", 0.5, 0.5, 0.2682], ["Ga", 0.75, 0.75, 0.2682], ["Sb", 0.125, 0.375, 0.2235], ["Sb", 0.375, 0.125, 0.2235], ["Sb", 0.125, 0.875, 0.2235], ["Sb", 0.375, 0.625, 0.2235], ["Sb", 0.625, 0.375, 0.2235], ["Sb", 0.875, 0.125, 0.2235], ["Sb", 0.625, 0.875, 0.2235], ["Sb", 0.875, 0.625, 0.2235], ["Ga", 0.0, 0.25, 0.1788], ["Ga", 0.25, 0.0, 0.1788], ["Ga", 0.0, 0.75, 0.1788], ["Ga", 0.25, 0.5, 0.1788], ["Ga", 0.5, 0.25, 0.1788], ["Ga", 0.75, 0.0, 0.1788], ["Ga", 0.5, 0.75, 0.1788], ["Ga", 0.75, 0.5, 0.1788], ["Sb", 0.125, 0.125, 0.1341], ["Sb", 0.375, 0.375, 0.1341], ["Sb", 0.125, 0.625, 0.1341], ["Sb", 0.375, 0.875, 0.1341], ["Sb", 0.625, 0.125, 0.1341], ["Sb", 0.875, 0.375, 0.1341], ["Sb", 0.625, 0.625, 0.1341], ["Sb", 0.875, 0.875, 0.1341], ["Ga", 0.0002, 0.0073, 0.0883], ["Ga", 0.2478, 0.2498, 0.0884], ["Ga", 0.9925, 0.5074, 0.0935], ["Ga", 0.2512, 0.7501, 0.0909], ["Ga", 0.5136, 0.9865, 0.0868], ["Ga", 0.7454, 0.2532, 0.0871], ["Ga", 0.5055, 0.4946, 0.0893], ["Ga", 0.7414, 0.7575, 0.0865], ["Sb", 0.1105, 0.3846, 0.0509], ["Sb", 0.3911, 0.1213, 0.0456], ["Sb", 0.14, 0.884, 0.045], ["Sb", 0.3716, 0.6173, 0.0491], ["Sb", 0.6218, 0.377, 0.0381], ["Sb", 0.8735, 0.1303, 0.0417], ["Sb", 0.6258, 0.8628, 0.031], ["Sb", 0.8731, 0.6268, 0.0462], ["Ga", 0.9704, 0.2896, 0.002], ["Ga", 0.306, 0.9642, 0.0025], ["Ga", 0.9974, 0.7659, 0.0093], ["Ga", 0.2298, 0.5133, 0.006], ["Ga", 0.5336, 0.2121, 0.9952], ["Ga", 0.7958, 0.9785, 0.9942], ["Ga", 0.4527, 0.7174, 0.9889], ["Ga", 0.7543, 0.5069, 0.9974], ["Mg", 0.6036, 0.637, 0.5205], ["Si", 0.702, 0.6424, 0.835], ["O", 0.3666, 0.8432, 0.9753], ["O", 0.9369, 0.8889, 0.797], ["Si", 0.3643, 0.2808, 0.7505], ["O", 0.6284, 0.7451, 0.8211], ["O", 0.076, 0.3798, 0.5641], ["O", 0.9933, 0.7044, 0.6526], ["Si", 0.3206, 0.8791, 0.9257], ["Si", 0.1474, 0.6904, 0.9375], ["O", 0.7734, 0.4511, 0.6204], ["O", 0.0149, 0.3676, 0.7321], ["O", 0.0172, 0.2127, 0.6135], ["O", 0.2021, 0.2093, 0.5858], ["O", 0.1112, 0.5899, 0.548], ["O", 0.8901, 0.8818, 0.6344], ["O", 0.2028, 0.3359, 0.6566], ["O", 0.0245, 0.7348, 0.9524], ["O", 0.6466, 0.5261, 0.8261], ["Si", 0.4044, 0.8138, 0.5515], ["O", 0.8705, 0.0384, 0.6848], ["O", 0.7985, 0.0178, 0.7568], ["O", 0.2365, 0.5156, 0.8331], ["Si", 0.0785, 0.253, 0.5724], ["Mg", 0.8335, 0.6594, 0.5476], ["Mg", 0.8462, 0.3628, 0.5275], ["Si", 0.2677, 0.1087, 0.5646], ["O", 0.168, 0.987, 0.7384], ["O", 0.0657, 0.1878, 0.7781], ["Si", 0.7134, 0.2479, 0.6711], ["Si", 0.6941, 0.1027, 0.9319], ["O", 0.9199, 0.7869, 0.557], ["O", 0.1924, 0.6285, 0.6405], ["O", 0.6762, 0.1653, 0.8152], ["Si", 0.6888, 0.244, 0.8516], ["O", 0.0495, 0.4764, 0.9517], ["O", 0.9964, 0.2814, 0.8383], ["Si", 0.8251, 0.9915, 0.6436], ["Si", 0.2467, 0.6145, 0.8644], ["O", 0.4041, 0.3535, 0.6293], ["Si", 0.9355, 0.835, 0.9369], ["O", 0.2291, 0.8, 0.7022], ["Si", 0.5162, 0.9654, 0.894], ["O", 0.045, 0.8934, 0.6853], ["Si", 0.0216, 0.1604, 0.8227], ["O", 0.6095, 0.0005, 0.9239], ["Si", 0.5961, 0.064, 0.6411], ["Si", 0.3179, 0.5938, 0.6469], ["O", 0.2788, 0.2035, 0.9091], ["O", 0.5579, 0.9075, 0.7788], ["Si", 0.2073, 0.107, 0.7251], ["O", 0.6109, 0.1263, 0.4587], ["O", 0.4794, 0.2467, 0.7657], ["O", 0.7482, 0.6906, 0.5023], ["O", 0.8867, 0.3777, 0.4705], ["O", 0.0884, 0.1018, 0.4625], ["O", 0.4085, 0.0019, 0.7372], ["O", 0.4017, 0.4015, 0.5523], ["O", 0.1432, 0.6334, 0.8942], ["O", 0.2806, 0.0883, 0.6842], ["O", 0.2754, 0.1792, 0.7545], ["O", 0.5827, 0.6589, 0.4558], ["O", 0.5573, 0.9305, 0.8522], ["O", 0.5648, 0.4631, 0.5966], ["Si", 0.8219, 0.0998, 0.7218], ["O", 0.8543, 0.2732, 0.5726], ["Si", 0.3961, 0.02, 0.6905], ["Si", 0.1329, 0.3718, 0.9478], ["O", 0.3883, 0.9036, 0.6692], ["O", 0.8035, 0.0395, 0.9457], ["O", 0.7066, 0.6041, 0.9597], ["O", 0.94, 0.9232, 0.4929], ["O", 0.6806, 0.3684, 0.6844], ["O", 0.5128, 0.2742, 0.5052], ["O", 0.9928, 0.9033, 0.9048], ["O", 0.8213, 0.7743, 0.9285], ["Si", 0.0676, 0.5959, 0.6493], ["O", 0.4537, 0.5922, 0.9576], ["Si", 0.1151, 0.6313, 0.5026], ["O", 0.7066, 0.1669, 0.7113], ["Si", 0.4328, 0.8952, 0.7646], ["O", 0.9382, 0.4866, 0.8338], ["O", 0.1071, 0.8508, 0.6151], ["O", 0.4462, 0.9346, 0.5422], ["O", 0.3712, 0.5549, 0.606], ["O", 0.2141, 0.8027, 0.9305], ["Si", 0.3227, 0.3702, 0.6673], ["Si", 0.366, 0.1199, 0.9257], ["Si", 0.5561, 0.456, 0.8498], ["O", 0.8478, 0.0792, 0.6095], ["O", 0.3722, 0.402, 0.4715], ["O", 0.1078, 0.8852, 0.5391], ["Si", 0.3247, 0.4234, 0.8185], ["O", 0.3491, 0.6033, 0.893], ["O", 0.8618, 0.4076, 0.9749], ["O", 0.4206, 0.7922, 0.7349], ["Si", 0.435, 0.4415, 0.5958], ["O", 0.6944, 0.9799, 0.6511], ["O", 0.1706, 0.3758, 0.9025], ["Si", 0.911, 0.3688, 0.8538], ["Si", 0.2906, 0.3275, 0.8938], ["O", 0.6569, 0.1712, 0.9703], ["O", 0.3466, 0.8906, 0.8006], ["O", 0.3857, 0.6962, 0.6641], ["O", 0.0879, 0.5305, 0.4747], ["O", 0.8983, 0.1987, 0.7336], ["Si", 0.7766, 0.6503, 0.9234], ["O", 0.2696, 0.9145, 0.8763], ["O", 0.5926, 0.0989, 0.5337], ["O", 0.6662, 0.5741, 0.6557], ["Si", 0.9266, 0.4575, 0.9364], ["Si", 0.7498, 0.4734, 0.6671], ["Si", 0.0261, 0.503, 0.5675], ["Si", 0.1303, 0.8701, 0.7198], ["O", 0.4356, 0.0695, 0.89], ["O", 0.3084, 0.3831, 0.7741], ["O", 0.728, 0.2573, 0.4996], ["O", 0.0187, 0.5253, 0.614], ["O", 0.8517, 0.4878, 0.6962], ["O", 0.1337, 0.8692, 0.8243], ["O", 0.883, 0.5727, 0.9214], ["O", 0.5394, 0.4908, 0.501], ["Mg", 0.106, 0.9675, 0.8757], ["O", 0.9175, 0.8812, 0.9825], ["O", 0.5859, 0.3293, 0.8553], ["O", 0.0815, 0.7957, 0.7539], ["O", 0.704, 0.1778, 0.893], ["Si", 0.3575, 0.7932, 0.6931], ["O", 0.2389, 0.3936, 0.9743], ["Si", 0.9905, 0.8325, 0.5222], ["Si", 0.4976, 0.0487, 0.56], ["O", 0.0575, 0.5376, 0.6913], ["O", 0.9214, 0.3747, 0.9006], ["Si", 0.9673, 0.4868, 0.7199], ["O", 0.4455, 0.4723, 0.8247], ["O", 0.1023, 0.1755, 0.7062], ["Si", 0.2645, 0.8498, 0.8348], ["O", 0.2881, 0.8073, 0.5714], ["O", 0.0272, 0.7281, 0.4947], ["O", 0.7901, 0.3284, 0.8443], ["Si", 0.4334, 0.5278, 0.9172], ["Si", 0.0211, 0.2391, 0.7384], ["O", 0.2985, 0.0084, 0.9439], ["O", 0.7198, 0.6532, 0.8813], ["O", 0.9089, 0.5091, 0.5463], ["O", 0.7457, 0.9284, 0.8209], ["O", 0.3966, 0.1306, 0.5672], ["O", 0.5032, 0.0773, 0.6742], ["Mg", 0.6114, 0.179, 0.7667], ["O", 0.0605, 0.2669, 0.9605], ["O", 0.5454, 0.0165, 0.6018], ["O", 0.2312, 0.0028, 0.5897], ["Mg", 0.1519, 0.1972, 0.6483], ["O", 0.4455, 0.8622, 0.9102], ["O", 0.8124, 0.6468, 0.8096], ["O", 0.6405, 0.1885, 0.6381], ["Si", 0.008, 0.8319, 0.6452], ["O", 0.3832, 0.403, 0.9151], ["O", 0.1952, 0.6305, 0.9747], ["O", 0.477, 0.7176, 0.541], ["O", 0.233, 0.0895, 0.5201], ["O", 0.3289, 0.499, 0.6787], ["Si", 0.0393, 0.8084, 0.7981], ["O", 0.2753, 0.7207, 0.8383], ["O", 0.9494, 0.5538, 0.7598], ["O", 0.2338, 0.6833, 0.4909], ["Si", 0.6129, 0.1908, 0.4996], ["Si", 0.8476, 0.9858, 0.8], ["O", 0.0162, 0.6874, 0.8148], ["O", 0.9058, 0.091, 0.8182], ["Si", 0.9299, 0.5894, 0.8047], ["Si", 0.6261, 0.8761, 0.8182], ["O", 0.3111, 0.3206, 0.8475], ["O", 0.1059, 0.0963, 0.8477], ["O", 0.0453, 0.1815, 0.5348], ["Si", 0.671, 0.5349, 0.6083], ["O", 0.1874, 0.2781, 0.491], ["O", 0.8363, 0.2505, 0.6534], ["Si", 0.178, 0.8851, 0.5781], ["O", 0.3717, 0.3054, 0.7042], ["O", 0.5447, 0.5142, 0.8922], ["Si", 0.1352, 0.1616, 0.4995], ["Si", 0.4534, 0.3918, 0.5088], ["O", 0.6939, 0.6166, 0.5735], ["Si", 0.8795, 0.2083, 0.6104], ["O", 0.4341, 0.1783, 0.9582]]}, "definitions": "The barrier for holes is the channel's valence edge less the insulator's, and that for electrons is the insulator's conduction edge less the channel's. By our own rule, the glass's valence edge passes over one filled level for every 20 anions, which in oxides usually puts it 0.2 to 0.7 eV under the highest, and with nitrogen can put it further. Its conduction edge passes over up to as many empty levels that are spread over fewer than ten atoms.", "run_times": ["r²SCAN and HSE06 on the channel's crystal in our DFT code (8 atoms): 64 s on 16 vCPUs (AMD EPYC).", "melt, quench and vibrations of the glass with PET-MAD, 6 runs (116 atoms): 1,085 to 1,237 s each on 4 vCPUs (Intel Xeon).", "r²SCAN relaxation of the glass in our DFT code, 6 runs (116 atoms): 180 to 485 s each on 16 vCPUs (AMD EPYC, Intel Xeon).", "levels of the glass in our DFT code, once with HSE06 and twice with dielectric-dependent PBE0, 6 runs (116 atoms): 208 to 313 s each on 16 vCPUs (AMD EPYC).", "melt and quench of the insulator on the channel with PET-MAD, 10 runs (274 atoms): 1,250 to 1,542 s each on 16 vCPUs (AMD EPYC).", "r²SCAN relaxation of the stack in our DFT code, 10 runs (274 atoms): 437 to 1,394 s each on 16 vCPUs (Intel Xeon)."]}